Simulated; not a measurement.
{"formula": "CaAgTeBr", "space_group": "R-3m", "property": "band gap", "method": {"name": "HSE06, without phonons or spin–orbit coupling, but for the values that name the coupling", "program": "dft", "known_error": "In our tests on 80 compounds of Cu or Ag, HSE06 missed the measured gap by 0.35 eV on average, and was usually too narrow."}, "notes": ["The change that spin–orbit coupling makes to the gap is from HSE06 made self-consistent with it."], "structure": {"cell": {"a": 4.47, "c": 40.313}, "sites": [["Ag", "6c", 0, 0, 0.1862], ["Ca", "6c", 0, 0, 0.4043], ["Te", "6c", 0, 0, 0.1158], ["Br", "6c", 0, 0, 0.2973]], "relaxed_in": "r²SCAN+rVV10", "starting_structure": "a calculated one from the Alexandria database"}, "values": {"band_gap_eV": 2.59, "gap_type": "direct", "valence_top_at": "Γ", "conduction_bottom_at": "Γ", "least_direct_gap_eV": 2.59, "band_gap_with_spin_orbit_eV": 2.34, "least_direct_gap_with_spin_orbit_eV": 2.34}, "ground_state": {"method": "r²SCAN+rVV10", "program": "dft", "energy_above_hull_meV_per_atom": 30, "band_gap_eV": 2.2, "band_gap_with_spin_orbit_eV": 1.98, "magnetic_order": "none"}, "run_times": {"this_property": ["HSE06 single point with band energies (8 atoms, 49 k-points, bands at 3 k-points): 42 s on 16 vCPUs (Intel Xeon).", "HSE06 single point (8 atoms, 16 k-points): 5 s on 16 vCPUs (AMD EPYC).", "HSE06+SOC single point (8 atoms, 16 k-points): 26 s on 16 vCPUs (Intel Xeon).", "Together these used 19 vCPU-minutes."]}}